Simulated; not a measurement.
{"formula": "CsNa3(NO3)4", "space_group": "R32", "property": "orbital make-up of the electronic states", "method": {"name": "r²SCAN, with Löwdin's projections of the states", "program": "our DFT code", "known_error": "In our tests on 61 crystals, our DFT code and VASP agreed within 0.05 eV on a centre and 1 point on a share nine times in ten, but another choice of orbitals often changes a share by 10 to 60% of itself, and typically moves a centre by 0.1 eV, or by 0.3 for an early metal's d and 0.7 for a metal's p."}, "notes": ["Our DFT code projects the states on free atoms' orbitals, made orthogonal by Löwdin's method, and our own script averages over energy, so counts and shares are approximate.", "A shell's centre is the mean energy of the middle 80% of its filled states, over all its element's atoms, and its marks are the means around their 10% and 90% points. Its count includes its share of the bonds, so a formally empty shell has one too.", "What a shell has below the lowest energy that is counted, as in the 2s bands of N, O and F, is left out, so its count can be short.", "Energies are from the valence-band top, and states are counted down to −12 eV, or −17 for Cs 5p. A shell may have gaps between its marks, so its centre is a mean and needn't be a level. Weight in a distant band can pull a mark far out, and the centre too.", "The shares of the highest filled and the lowest empty state are means over any states that are degenerate with them. Those within 0.3 eV can differ, since a flatter band nearby can outweigh that state.", "The rest of the states lies in shells that aren't named, such as most elements' outer s, or in no orbital, as between the atoms. Most metals' empty p shells aren't projected on, so their neighbours' counts and shares take in part of that weight.", "The empty d shell of Cs isn't projected on, so the other atoms' shares take in part of that weight.", "These states are calculated without spin–orbit coupling, which would split Cs 5p.", "The remaining notes are on the crystal's structure and ground state.", "The gap in r²SCAN is typically 20 to 30% too narrow, by our tests."], "structure": {"cell": {"a": 10.403, "c": 9.323}, "sites": [["Cs", "3a", 0, 0, 0], ["Na", "9d", 0.5365, 0, 0], ["N", "3b", 0, 0, 0.5], ["N", "9e", 0.4685, 0, 0.5], ["O", "9e", 0.5901, 0, 0.5], ["O", "9e", 0.8795, 0, 0.5], ["O", "18f", 0.0208, 0.2221, 0.7888]], "relaxed_in": "r²SCAN", "starting_structure": "a calculated one from the Alexandria database"}, "values": {"filled_shells": {"Cs 5p": {"electrons_per_atom": 6.0, "centre_eV": -6.29, "lower_mark_eV": -7.3, "upper_mark_eV": -5.6}, "N 2p": {"electrons_per_atom": 1.8, "centre_eV": -8.06, "lower_mark_eV": -8.6, "upper_mark_eV": -7.3}, "O 2p": {"electrons_per_atom": 4.5, "centre_eV": -3.3, "lower_mark_eV": -8.5, "upper_mark_eV": -0.7}}, "shares_within_0.3_eV_of_the_valence_band_top_percent": {"O 2p": 99, "the rest": 1}, "shares_within_0.3_eV_of_the_conduction_band_bottom_percent": {"O 2p": 54, "N 2p": 38, "the rest": 9}, "shares_of_the_highest_filled_state_percent": {"O 2p": 100}, "shares_of_the_lowest_empty_state_percent": {"O 2p": 51, "N 2p": 38, "the rest": 11}}, "ground_state": {"method": "r²SCAN", "program": "our DFT code", "energy_above_hull_meV_per_atom": 35, "magnetic_order": "none"}, "notes_on_the_results": {"notes": ["The highest energy at which Cs 5p holds most of the states is −6.12 eV, and the next band begins 3.35 eV above that."]}, "run_times": {"this_property": ["Our DFT code, r²SCAN single point with density of states (20 atoms, 4×4×4 k-mesh, 9×9×9 k-mesh for the density of states): 45 s on 16 vCPUs (Intel Xeon)."]}}